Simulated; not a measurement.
{"formula": "BaCu(CO3)2", "space_group": "P-1", "property": "refractive index and optical absorption", "method": {"name": "r²SCAN by independent particles, moved to HSE06's gap, without excitons, local fields, phonons or spin–orbit coupling", "program": "dft", "known_error": "We have no test on magnets, and in our tests on 54 other crystals with direct gaps over 1.2 eV, it missed the refractive index measured below the gap by 3% on average."}, "notes": ["The onsets share the error of HSE06's gap. In our tests on nine magnetic oxides of copper, HSE06's gap was always wider than the measured one, by 1.4 eV on average.", "The remaining notes are on the crystal's structure and ground state.", "r²SCAN can choose the wrong magnetic order, or give one to a crystal that really has none."], "caution": "Some of these results are doubtful; see the notes after them.", "values": {"refractive_index_at_long_wavelengths": 1.69, "electronic_permittivity": 2.84, "refractive_index_at_589_nm": 1.71, "refractive_index_at_589_nm_by_polarisation": {"at 43° from c": 1.57, "at 27° from b": 1.73, "at 13° from a": 1.82}, "birefringence_at_long_wavelengths": 0.221, "birefringence_at_589_nm": 0.246, "abbe_number": 36, "onset_of_direct_absorption_at_1_per_μm_eV": 4.05, "onset_above_band_gap_eV": 0.11, "onset_of_direct_absorption_at_10_per_μm_eV": 4.64, "direct_absorption_at_589_nm_per_μm": 0, "efficiency_of_an_ideal_solar_cell_0.5_μm_thick_by_direct_absorption_percent": 0.0}, "structure": {"cell": {"a": 4.684, "b": 5.237, "c": 6.278, "alpha": 73.63, "beta": 69.98, "gamma": 67.86}, "sites": [["Ba", "1a", 0, 0, 0], ["Cu", "1h", 0.5, 0.5, 0.5], ["C", "2i", 0.1693, 0.3441, 0.2709], ["O", "2i", 0.1197, 0.5882, 0.7519], ["O", "2i", 0.2436, 0.5428, 0.3023], ["O", "2i", 0.3626, 0.1037, 0.247]], "relaxed_in": "r²SCAN", "starting_structure": "a calculated one from the Alexandria database"}, "ground_state": {"method": "r²SCAN", "program": "dft", "energy_above_hull_meV_per_atom": 17, "magnetic_order": "antiferromagnetic"}, "notes_on_the_results": {"notes": ["Every transition is moved up by 2.27 eV, which makes the least direct gap 4.05 eV, as in HSE06. The band gap in HSE06 is 3.94 eV, and without phonons nothing is absorbed between the two.", "The transition across r²SCAN's least direct gap is forbidden or nearly so: its Kane energy 2|p|²/m is under 0.01 eV. No transition at that point up to 3.0 eV higher has a mean Kane energy of 1 eV.", "Some polarisation reaches 1 per μm at 4.05 eV, but from 4.21 to 4.41 eV none does, and only at 4.63 eV do they all. The first polarisation lies at 22° from a and the last at 31° from b, 77° apart. In between, the strongest absorption falls back to 0.00 per μm, at 4.30 eV.", "Up to 11 eV, the mean ε₂, smoothed by 0.1 eV, has peaks of 1.8 at 4.9 eV, 1.5 at 6.0 eV, 0.64 at 7.1 eV and 3.4 at 10.4 eV.", "The shift exceeds the gap that it corrects, so the strength of the absorption near the edge is uncertain. Where that absorption is strong, the index is uncertain too, even at long wavelengths. In a magnet one shift for all transitions is crude, and those within an ion's own shell, which colour many such crystals, are missing. Local fields, which are strong in a molecule or a molecular ion, would lower the index most along its bonds, and can halve the birefringence, though they hardly changed a carbonate's.", "A weaker band lies below the main absorption, and the onset at 1 per μm may be either's.", "The remaining notes are on the crystal's structure and ground state.", "The crystal's relaxation began in space group R-3 with 10 atoms in the primitive cell, and didn't keep that symmetry.", "Without a U, the gap in r²SCAN of a compound with moments on an open d shell can be several times too narrow."]}, "run_times": {"this_property": ["HSE06 single point with band energies (20 atoms, 36 k-points, bands at 10 k-points, spin-polarised): 52 s on 16 vCPUs (AMD EPYC).", "r²SCAN single point with independent-particle optics (20 atoms, 160 k-points, 80-point k-mesh for the optics, 141 bands, k·p interpolation between the k-points, spin-polarised): 64 s on 16 vCPUs (AMD EPYC).", "r²SCAN single point with independent-particle optics (20 atoms, 160 k-points, 1 k-point for the optics, 39 empty bands, spin-polarised): 67 s on 16 vCPUs (AMD EPYC).", "Together these used 49 vCPU-minutes."]}}